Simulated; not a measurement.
{"formula": "Bi2O2(SO4)", "space_group": "C2/c", "property": "electronic permittivity and Born charges", "method": {"name": "HSE06 perturbation theory, with the ions held, on the structure from r²SCAN", "program": "dft", "known_error": "In our tests of HSE06 on 19 crystals without moments, the electronic permittivity was typically 2% from the measured one, and at worst 35% too low."}, "notes": ["The indices and the reflectance, at normal incidence, hold well below the gap and above the vibrations, and the polarisability is by Clausius and Mossotti's relation. A single permittivity is a mean over directions, and the single index and the reflectance follow from the mean electronic permittivity. The principal indices are listed lowest first, and the birefringence is their spread.", "Tensors have x along a and y in the plane of a and b, and a Born tensor is that of the atom at its site's listed position, with a row for each direction of the field. An element's sites are numbered in the structure's order.", "The structure's stability wasn't tested in HSE06.", "The values leave out spin–orbit coupling.", "The remaining notes are on the crystal's structure and ground state.", "With spin–orbit coupling a gap in r²SCAN is usually too narrow, so it needn't be nearer the real one than the gap without."], "values": {"electronic_permittivity": 4.61, "refractive_index": 2.15, "principal_refractive_indices": [2.069, 2.18, 2.189], "birefringence": 0.12, "reflectance_below_the_gap": 0.133, "electronic_polarisability_Å3_per_formula_unit": 15.4, "electronic_permittivity_tensor": [[4.32, 0, -0.12], [0, 4.75, 0], [-0.12, 0, 4.76]], "born_charges_e": [{"site": "Bi", "mean": 4.73, "tensor": [[4.29, 0, -0.24], [0.07, 4.88, -0.15], [-0.15, -0.02, 5.03]]}, {"site": "S", "mean": 4.45, "tensor": [[4.28, 0, 0.43], [0, 4.67, 0], [-0.33, 0, 4.39]]}, {"site": "O1", "mean": -2.07, "tensor": [[-1.96, -0.07, -0.28], [-0.12, -1.86, 1.04], [-0.15, 1.08, -2.38]]}, {"site": "O2", "mean": -2.06, "tensor": [[-2.57, 1.12, -0.18], [1.03, -2.01, 0.22], [-0.01, 0.15, -1.61]]}, {"site": "O3", "mean": -2.83, "tensor": [[-1.9, -0.29, 0.49], [-0.28, -3.35, -0.39], [0.48, -0.1, -3.24]]}]}, "structure": {"cell": {"a": 14.228, "b": 4.229, "c": 8.189, "beta": 106.65}, "sites": [["Bi", "8f", 0.1678, -0.0116, 0.0835], ["S", "4e", 0, 0.45, 0.25], ["O", "8f", 0.0084, 0.2461, 0.4006], ["O", "8f", 0.09, 0.3559, 0.7825], ["O", "8f", 0.2481, 0.4734, 0.6221]], "relaxed_in": "r²SCAN", "starting_structure": "a calculated one from the Open Quantum Materials Database"}, "ground_state": {"method": "r²SCAN", "program": "dft", "energy_above_hull_meV_per_atom": 0, "magnetic_order": "none"}, "notes_on_the_results": {"notes": ["The field's k-mesh was a little too coarse. So the response is corrected by two thirds of the change that r²SCAN shows from that mesh to a converged one, since HSE06's electronic permittivity changed by about that share in our tests. Uncorrected, its mean is 4.54.", "The remaining notes are on the crystal's structure and ground state.", "Without spin–orbit coupling, a wide gap in r²SCAN of an oxide of Bi is typically within about 10% of the measured edge of absorption."]}, "run_times": {"this_property": ["HSE06 single point (18 atoms, 12 k-points): 23 s on 16 vCPUs (Intel Xeon).", "HSE06 DFPT permittivity and Born charges with their ground state (18 atoms, 12 k-points): 4.5 min on 16 vCPUs (Intel Xeon).", "r²SCAN DFPT permittivity and Born charges with their ground state, 2 runs (18 atoms): 22 s (12 k-points) and 4.4 min (36 k-points, 240-point k-mesh for the field's response in a reduced basis) on 16 vCPUs.", "Together these used 2.6 vCPU-hours."]}}